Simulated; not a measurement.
{"formula": "GaVO4", "space_group": "Cmcm", "property": "elastic stiffness", "method": {"name": "r²SCAN, from the stresses under strains of about 1% with the atoms relaxed, at 0 K", "program": "dft", "known_error": "In our tests of r²SCAN on semiconductors and insulators without moments, the bulk modulus was typically 6% from the measured one (167 crystals), and the shear modulus 4%, mostly too high (57)."}, "notes": ["The constants are the independent ones, in Voigt's notation, with x along a and y in the plane of a and b.", "The first three moduli are a polycrystal's, as Hill's means of Reuss's and Voigt's bounds, and they give the sound speeds and the Debye temperature. The hydrostatic bulk modulus is a single crystal's, in the limit of zero pressure. The minimum conductivity is Cahill's estimate of what vibrations alone would carry in the same solid fully disordered, at high temperature, and isn't the crystal's.", "An elastically stable crystal can still have unstable vibrations.", "The remaining notes are on the crystal's structure and ground state.", "In our tests on thirteen oxides of pentavalent V, the gap in r²SCAN was from 13% narrower than the measured one to 30% wider, and more often wider."], "structure": {"cell": {"a": 5.577, "b": 8.191, "c": 6.017}, "sites": [["Ga", "4a", 0, 0, 0], ["V", "4c", 0, 0.358, 0.25], ["O", "8f", 0, 0.238, 0.0297], ["O", "8g", 0.2337, 0.9794, 0.25]], "relaxed_in": "r²SCAN", "starting_structure": "a calculated one from the Alexandria database"}, "values": {"bulk_modulus_GPa": 112, "shear_modulus_GPa": 63.6, "young_modulus_GPa": 160, "poisson_ratio": 0.26, "elastically_stable": true, "elastic_constants_GPa": {"C11": 282, "C12": 95.8, "C13": 68.0, "C22": 156, "C23": 52.7, "C33": 180, "C44": 74.4, "C55": 56.6, "C66": 60.6}, "density_g_per_cm3": 4.46, "hydrostatic_bulk_modulus_GPa": 107, "bulk_modulus_bounds_GPa": [107, 117], "shear_modulus_bounds_GPa": [62.2, 65.0], "universal_anisotropy_index": 0.33, "bulk_over_shear_modulus": 1.75, "young_moduli_along_x_y_z_GPa": [215, 118, 157], "linear_compressibilities_along_x_y_z_per_TPa": [1.11, 4.44, 3.83], "longitudinal_sound_speed_km_per_s": 6.63, "transverse_sound_speed_km_per_s": 3.78, "mean_sound_speed_km_per_s": 4.2, "debye_temperature_K": 554, "minimum_lattice_thermal_conductivity_W_per_m_K": 1.6}, "ground_state": {"method": "r²SCAN", "program": "dft", "energy_above_hull_meV_per_atom": 0, "magnetic_order": "none"}, "run_times": {"this_property": ["r²SCAN relaxation in a fixed cell for the elastic constants, 6 runs (12 atoms, 144 k-points): from 14 s to 32 s (both of those: 6 steps) on 16 vCPUs, summing to 2.4 min.", "r²SCAN relaxation in a fixed cell for the elastic constants (12 atoms, 144 k-points, 2 steps): 9 s on 4 vCPUs (AMD EPYC).", "Together these used 39 vCPU-minutes."]}}